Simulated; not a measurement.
{"formula": "Tb3InN", "space_group": "Pm-3m", "property": "surface energy and work function", "of": {"face": "(1 1 1)", "terminations": ["Tb3In, with N at 1.39 Å beneath it as cut", "N, with Tb3In at 1.39 Å beneath it as cut"]}, "method": {"name": "r²SCAN on a slab", "program": "our DFT code", "known_error": "In our r²SCAN tests, work functions were 0.2 eV too low on average and up to 0.7 (37 faces of 16 crystals), and five elements' mean surface energies within 21% of measurement; compounds' are untested."}, "notes": ["The surface stress is rough: in our test on one face of a metal, it went from 0.8 to 1.9 N/m with the mesh and the thickness.", "The cut breaks 14.9 Tb–In (3.41 Å), 14.9 Tb–Tb (3.41 Å) and 7.4 Tb–N (2.41 Å) bonds per nm², for the two new faces together.", "The slab's two sides differ, so its energy and stress are their means, and any pair of numbers is in the order of the terminations.", "The slab is bare and stoichiometric. A learned potential (PET-OMat) chose its cut and starting positions, from which r²SCAN relaxed it, with its middle held. A reconstruction may have been missed, and no other thickness was tried.", "The remaining notes are on the crystal's structure and ground state.", "Tb is calculated as trivalent, with its 4f electrons held in the core, so their moment and levels are left out. Its PAW file is pslibrary's, regenerated with an added f projector that was set by agreement with VASP."], "structure": {"cell": {"a": 4.825}, "sites": [["Tb", "3c", 0, 0.5, 0.5], ["In", "1a", 0, 0, 0], ["N", "1b", 0.5, 0.5, 0.5]], "relaxed_in": "r²SCAN", "starting_structure": "a measured one from the Crystallography Open Database", "slab": {"atoms": 30, "thickness_A": 16.7, "surface_cell": {"a": 6.82, "b": 6.82, "gamma": 60.0}}}, "values": {"mean_surface_energy_J_per_m2": 1.53, "work_function_eV": [3.57, 4.16], "mean_tensile_surface_stress_averaged_over_directions_N_per_m": 0.3, "outer_atoms_move_out_from_slab_middle_A": [{"Tb": 0.07, "In": -0.08}, {"N": -0.46}]}, "ground_state": {"method": "r²SCAN", "program": "our DFT code", "energy_above_hull_meV_per_atom": 0, "magnetic_order_without_4f_moments": "none"}, "notes_on_the_results": {"notes": ["Another cut of this face gives 1.5 J/m²."]}, "run_times": {"this_property": ["The learned potential PET-OMat, first guess at the structure, which DFT may not use (5 atoms): 10 s on 4 vCPUs (AMD EPYC).", "The learned potential PET-OMat, screening and relaxations of candidate slabs, 3 runs (at most 112 atoms): from 40 s (1 face) to 2.1 min (7 faces) on 16 vCPUs (AMD EPYC), summing to 3.6 min.", "Our DFT code, r²SCAN relaxation in a fixed cell, 5 runs (cell with vacuum): from 16 s (15 atoms, 64 k-points, 4 steps) to 2.0 min (60 atoms, 24 k-points, 6 steps) on 16 vCPUs (AMD EPYC), summing to 4.6 min.", "Our DFT code, r²SCAN single point, 4 runs: from 20 s (5 atoms, 2,016 k-points) to 64 s (15 atoms, 144 k-points, cell with vacuum) on 4 vCPUs (AMD EPYC), summing to 2.6 min.", "Our DFT code, r²SCAN single point, 5 runs: from 23 s (10 atoms, 960 k-points) to 1.8 min (60 atoms, 40 k-points, cell with vacuum) on 16 vCPUs (AMD EPYC), summing to 5.3 min.", "Together these used 3.8 vCPU-hours.", "These runs were for 5 cuts of its faces together."]}}